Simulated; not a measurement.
{"series": "A molecule breaks one of a surface atom's bonds (the etchant: X₂; the proton's relay: none; the surface: Ge(110), with one H on each top Ge atom; the site: 1; the bond: to *Ge (a back bond); the atom's end groups: X; the atom's bonds to the solid: 3)", "what_changes": "the halogen X", "about": "These values are gathered from the members' own records, and the series may have further members that aren't given here. A pair of members is compared in the methods that have both. The methods disagree on it if two put it in opposite orders, each by more than any stated margin, and it's otherwise too close to tell if one is within that margin. Signs are counted likewise. A percentage is null where the mean size is within the margin. Agreement between methods doesn't show that they're right.", "quantities": [{"quantity": "the reaction energy, in eV", "methods_and_checks": ["Plane-wave PAW DFT on slabs in the DFT code, with no zero-point terms. A learned potential proposed the structures, r²SCAN+rVV10 converged them, and any other method is a single point on those. Where 17 saddles from the same search were set against experiments, mostly for small molecules on silicon and metals, r²SCAN+rVV10's energy from the gas was off by 0.38 eV on average (70% of their mean size), and too low in 16. Against seven measured activation energies of eliminations from silanes, halodisilanes and germanes in the gas, r²SCAN+rVV10 with zero-point terms was off by 0.18 eV on average (8%), and missed our mark on the changes between like reactions (0.28 eV off, or about 100% of their mean size). On those molecules ωB97M-V (7%) and CCSD(T) (5%) met our marks. The highest step of one atom's removal didn't predict the measured activation energies of eight whole etches of Si and SiO₂, and missed our mark. Three of those, all by halogens or their atoms, had a stage for which no path to a stable product was found, and the other five were off by 0.8 eV on average (about 80%). RPBE has no dispersion term, so can put a state that dispersion binds, as it does a large adsorbed molecule, far too high. The methods' agreement is therefore also counted without it."], "members": [{"member": "Cl", "note": "Its own record lists a doubt. A search for the etchant's first reaction there has a record of its own.", "r²SCAN+rVV10": -2.19, "HSE06-D3(BJ)": -2.08, "rev-vdW-DF2": -2.06, "RPBE": -1.53, "ωB97M-V": -2.13}, {"member": "Br", "note": "Its own record lists a doubt. A search for the etchant's first reaction there has a record of its own.", "r²SCAN+rVV10": -1.38, "HSE06-D3(BJ)": -1.37, "rev-vdW-DF2": -1.32, "RPBE": -0.68, "ωB97M-V": -1.3}], "agreement": {"margin": 0.03, "all methods but RPBE": {"on_each_member's_sign": {"agree": 2, "disagree": 0}, "on_each_pair's_order": {"agree": 1, "disagree": 0}}, "all methods": {"on_each_member's_sign": {"agree": 2, "disagree": 0}, "on_each_pair's_order": {"agree": 1, "disagree": 0}}, "HSE06-D3(BJ) against r²SCAN+rVV10": {"on_each_member's_sign": {"agree": 2, "disagree": 0}, "on_each_pair's_order": {"agree": 1, "disagree": 0}, "mean_difference": 0.06, "mean_absolute_difference_as_percent_of_the_mean_size": 3.4, "mean_absolute_difference_in_changes_between_members_as_percent_of_their_mean_size": 12.3}, "rev-vdW-DF2 against r²SCAN+rVV10": {"on_each_member's_sign": {"agree": 2, "disagree": 0}, "on_each_pair's_order": {"agree": 1, "disagree": 0}, "mean_difference": 0.095, "mean_absolute_difference_as_percent_of_the_mean_size": 5.3, "mean_absolute_difference_in_changes_between_members_as_percent_of_their_mean_size": 8.6}, "ωB97M-V against r²SCAN+rVV10": {"on_each_member's_sign": {"agree": 2, "disagree": 0}, "on_each_pair's_order": {"agree": 1, "disagree": 0}, "mean_difference": 0.07, "mean_absolute_difference_as_percent_of_the_mean_size": 3.9, "mean_absolute_difference_in_changes_between_members_as_percent_of_their_mean_size": 2.5}, "RPBE against r²SCAN+rVV10": {"on_each_member's_sign": {"agree": 2, "disagree": 0}, "on_each_pair's_order": {"agree": 1, "disagree": 0}, "mean_difference": 0.68, "mean_absolute_difference_as_percent_of_the_mean_size": 38.1, "mean_absolute_difference_in_changes_between_members_as_percent_of_their_mean_size": 4.9}}}]}